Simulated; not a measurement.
{"formula": "MgAlON", "space_group": "Pca2_1", "property": "band gap", "method": {"name": "HSE06, without phonons or spin–orbit coupling, but for the values that name the coupling", "program": "dft"}, "structure": {"cell": {"a": 5.525, "b": 6.355, "c": 5.062}, "sites": [["Mg", "4a", 0.0829, 0.1343, 0], ["Al", "4a", 0.0867, 0.6143, 0.0067], ["O", "4a", 0.067, 0.1382, 0.6016], ["N", "4a", 0.0975, 0.6105, 0.6374]], "relaxed_in": "r²SCAN", "starting_structure": "a calculated one from the Open Quantum Materials Database"}, "values": {"band_gap_eV": 4.33, "gap_type": "direct", "valence_top_at": "Γ", "conduction_bottom_at": "Γ", "least_direct_gap_eV": 4.33, "band_gap_with_spin_orbit_eV": 4.33}, "ground_state": {"method": "r²SCAN", "program": "dft", "energy_above_hull_meV_per_atom": 85, "band_gap_eV": 3.57, "magnetic_order": "none"}, "notes_on_the_results": {"notes": ["Spin–orbit coupling doesn't change the gap in r²SCAN on this structure, and so is taken not to change HSE06's."], "on_the_method": {"known_error": "In our tests on crystals other than halides to which it gave 4 to 6 eV, HSE06 missed 14 measured band gaps by 0.4 eV on average, nearly always too narrow, and 28 edges of absorption by as much, either way."}}, "run_times": {"this_property": ["HSE06 single point (16 atoms, 36 k-points): 10 s on 16 vCPUs (AMD EPYC).", "r²SCAN+SOC single point with band energies (16 atoms, 48 k-points, with a search for the band edges over many further k-points): 27 s on 16 vCPUs (AMD EPYC).", "Together these used 9.9 vCPU-minutes.", "Of these, the runs added for a study of the band edges with spin–orbit coupling (methods run: r²SCAN+SOC) used 7.2 vCPU-minutes.", "A calculation may also rest on runs that weren't added for it."]}}